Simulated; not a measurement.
{"step": "chd* → cyclo[CH2CHCHCHCHCH]* + H*", "covered_by": "H*, 12 in the cell, or 11.9 a nm²", "abbreviations": {"chd": "1,3-cyclohexadiene, C6H8"}, "face": "Rh(111)", "about": "Part of a network of reactions for the thermal atomic layer deposition of Rh on itself. The slab was cut from the crystal at rev-vdW-DF2's lattice (a = 3.811 Å), and is 6.6 Å thick, with its lowest 50% of atoms held. In rev-vdW-DF2's tests of this slab with Cl, CO and an adatom, a finer k-mesh than the energies' moved an energy of adsorption by up to 0.01 eV (0.6%), a wider cell (where the site was the same) by 0.04 eV (2.1%), and more held layers by 0.06 eV (3.0%), where the percentages are of those energies' mean size. The clean slab has no moment in rev-vdW-DF2, but r²SCAN+rVV10 has a magnetic state that is 3 meV an atom lower, which isn't used.", "method": "Plane-wave PAW DFT in our DFT code. rev-vdW-DF2 made the structures and vibrations, from starts that learned potentials proposed, and r²SCAN+rVV10, optB88-vdW and RPBE are single points on those structures. optB88-vdW is close kin to rev-vdW-DF2, so their agreement shows little. RPBE has no dispersion, so it binds large fragments too weakly, to the slab and to each other. A star marks what is adsorbed. Energies are electronic, with no zero-point energy unless they say so. PET-MAD ran with D3 dispersion. The slab is Rh64, with its lowest 32 atoms held, in a cell of 1.01 nm² by 25 Å, with a dipole correction. Its k-mesh is 2×2 shifted for structures and 3×3 shifted for energies, which are extrapolated from a Gaussian smearing of 0.2 eV. Each energy had a search for lower electronic states. rev-vdW-DF2's also tested for a magnet, and the other methods have spin only where it found one. In a bond or a structure the slab's atoms are marked (s) and the layer's (l), and z is from the slab's highest atom under the layer alone. Atoms count as bonded within 1.22 times the sum of their covalent radii plus 0.1 Å, and hollows of different stacking aren't told apart. Wavenumbers are with the slab held still, so by the reduced mass the stretch of a bond to one of its atoms is too low, by up to about half where that atom is much the lighter. The layer is held still too, so the stretch of a heavy atom's bond to one of its light atoms can be several times too low. The layer's copies are spectators, and whatever the equation names is added to them. Every structure has that same count, which stay whole on the slab but are arranged anew, and its energy is taken against the layer alone, as its own search arranged it, which needn't be the lowest way. What is added can squeeze the spectators into the rest of a small cell, which can cost more than on a wide face at this coverage. Only a metal atom that is added, bare or in a complex, may bond to spectators, and not if one of its ligands is their like. Any other bond to one counts as another species, and so as another step. Whether such a layer would form, or last at a process's temperature, isn't tested here. Each reactant and product is at its lowest found, in a cell of its own with the whole layer.", "the_layer_alone_in_rev-vdW-DF2": {"copies_by_their_bonds": {"H to 3 Rh": 12}}, "search": "The learned potential PET-MAD began 18 scans and 40 guesses with the bonds half made, tried tops in 64 further arrangements of the spectators, and refined the lowest. DFT tried 2 of its lowest paths, and a lower one may exist. Moves between sites, of the spectators too, are taken to be faster than the step.", "known_errors": ["Against 15 barriers of small molecules on Ru, Rh, Ir and NiAl, derived from measurements (three are those of functionals that match molecular beams, one of them RPBE), the mean absolute error was 0.41 eV (46% of the mean size) in rev-vdW-DF2, 0.50 (55%) in r²SCAN+rVV10, 0.35 (39%) in optB88-vdW and 0.16 (18%) in RPBE. On average rev-vdW-DF2 put the 7 from the gas 0.56 eV (77%) too low, the 5 splittings on the surface 0.29 eV (31%) too low and the 3 recombinations 0.28 eV (22%) too high. In rev-vdW-DF2, 29 differences between them of over 0.2 eV (0.87 on average) were 58% off, and 86% had the right sign. So rev-vdW-DF2 missed our pass mark (0.2 eV and 25%, with differences under 50% off and 85% right in sign). RPBE met it. Trends between faces are barely tested. No measured case had a halogen, a precursor or a large ligand, or was on Mo or a silicide.", "That check is of clean faces. Among spectators only two values were checked, water's binding among O on Ru and CO's barrier to burning among O on Rh (with 0.44 of a layer, against the measured 0.5), and the mean absolute error was 0.18 eV (20% of the mean size) in rev-vdW-DF2, 0.33 (37%) in r²SCAN+rVV10, 0.18 (21%) in optB88-vdW and 0.27 (30%) in RPBE. These are too few for a pass.", "A lower arrangement may exist. A fragment that is no step's reactant has seldom had such a start.", "Of 161 random states and tops on covered faces, a search twice as long from another seed found one lower by over 0.1 eV for 29 (18%), by 1.12 eV at most, and only a higher one for 25. It found one for 1 of the 2 that had none.", "In 14 random cases with no spin in the narrower cells, VASP's r²SCAN+rVV10 gave the saddles' heights over their two ends within 0.008 eV of this program's on average (1.0% of their mean size), and 0.04 eV at worst."], "outcome": "The top is a saddle that was converged on DFT's forces, with a negative curvature along its mode. DFT relaxations from its two sides gave the structures before and after it. Those could stop at 0.05 eV/Å, so either may be a shelf and no true minimum.", "top_above_the_reactants_eV": {"covered": {"rev-vdW-DF2": 0.49, "r²SCAN+rVV10": 0.46, "optB88-vdW": 0.58, "RPBE": 0.61, "range": "0.15 eV, 28% of their mean size (0.12 eV without RPBE)"}, "clean": {"rev-vdW-DF2": 0.29, "r²SCAN+rVV10": 0.28, "optB88-vdW": 0.32, "RPBE": 0.31}}, "top_above_the_free_molecule_eV": {"covered": {"rev-vdW-DF2": -1.44, "r²SCAN+rVV10": -1.88, "optB88-vdW": -1.27, "RPBE": 0.43, "range": "2.31 eV, 184% of their mean size (0.61 eV without RPBE)", "signs": "differ, but only by RPBE's"}, "clean": {"rev-vdW-DF2": -2.11, "r²SCAN+rVV10": -2.53, "optB88-vdW": -1.98, "RPBE": -0.39}}, "rise_of_the_top_from_the_clean_face_eV": {"rev-vdW-DF2": 0.66, "r²SCAN+rVV10": 0.65, "optB88-vdW": 0.71, "RPBE": 0.82, "range": "0.17 eV, 24% of their mean size (0.06 eV without RPBE)", "signs": "agree"}, "rates": {"about": "By transition-state theory, at kT/h over the highest in free energy of the top and the two sides, with no tunnelling, diffusion or count of equivalent paths. Where two fragments meet, a constant is per site, and is to be multiplied by both coverages. The adsorbate's atoms vibrate harmonically on a rigid slab, with imaginary modes and those under 50 cm⁻¹ raised to that, which understates the entropy of what is loosely bound. They leave out the layer's own vibrations and the entropy of its arrangements. The products apart have no energy here, so no rise to them is counted.", "°C": [200, 300, 400], "forward": {"rev-vdW-DF2_zero_point_change_to_the_top_eV": -0.12, "rev-vdW-DF2_prefactor_over_the_top_at_300_°C_per_s": "3.4e+12", "log10_rate_constant_per_s": {"rev-vdW-DF2": [8.5, 9.3, 9.8], "r²SCAN+rVV10": [8.9, 9.5, 10.0], "optB88-vdW": [7.6, 8.5, 9.1], "RPBE": [7.3, 8.2, 8.9], "range": [1.6, 1.3, 1.1], "range_without_RPBE": [1.3, 1.0, 0.9]}}, "from_the_gas": {"about": "Of an ideal gas that is trapped at every collision, and then either leaves or takes this step, on 15 sites a nm². It assumes a free way to where the path begins, which may be a ready hole in the layer, so the real chance may be orders of magnitude lower.", "collisions_per_site_and_s_at_10_Pa": [9000.0, 8200.0, 7600.0], "log10_chance_per_collision_if_the_way_in_is_free": {"rev-vdW-DF2": [0.0, 0.0, 0.0], "r²SCAN+rVV10": [0.0, 0.0, 0.0], "optB88-vdW": [0.0, 0.0, 0.0], "RPBE": [-9.8, -9.1, -8.5], "range": [9.8, 9.1, 8.5], "range_without_RPBE": [0.0, 0.0, 0.0]}}}, "in_rev-vdW-DF2": {"apart": {"chd*": "C to 1 Rh (×4)", "H*": "H to 3 Rh"}, "along_the_path": {"before": {"eV_against_the_top_on_the_structures_mesh": -0.52, "parting_C10–H12_Å": 1.11, "bonded": "C to 1 Rh (×4)"}, "top": {"eV_against_the_top_on_the_structures_mesh": 0.0, "parting_C10–H12_Å": 1.37, "bonded": "C to 1 Rh (×5); H to 2 Rh"}, "after": {"eV_against_the_top_on_the_structures_mesh": -0.25, "parting_C10–H12_Å": 2.16, "bonded": "C to 1 Rh (×5); H to 3 Rh"}}, "at_the_top": {"bonds_to_the_slab_Å": {"C1–Rh(s)": [2.2], "C3–Rh(s)": [2.21], "C5–Rh(s)": [2.15], "C10–Rh(s)": [2.32], "H12–Rh(s)": [1.78, 1.89], "C13–Rh(s)": [2.17]}, "own_bonds_Å": {"C1–C3": 1.43, "C3–C5": 1.47, "C5–C7": 1.52, "C7–C10": 1.52, "C10–H12": 1.37, "C1–C13": 1.46, "C10–C13": 1.46}, "bader_charge_e": -0.01, "bader_charges_e": {"C1": -0.07, "C3": -0.08, "C5": -0.06, "C7": 0.06, "C10": -0.06, "C13": -0.08}, "work_function_eV": {"the_layer_alone": 5.45, "with_it": 4.25}, "wavenumbers_cm-1": "267i 127 135 155 284 316 353 406 506 540 547 602 715 820 836 854 874 902 917 942 989 1010 1052 1080 1110 1131 1154 1233 1296 1329 1349 1377 1402 1414 1434 2859 2985 3013 3017 3060 3068 3082", "to_the_nearest_spectators_Å": ["H12–H(l) 2.04", "H14–H(l) 2.20", "C5–H(l) 2.36"], "structure_Å": "C1 0.00 0.00 2.24; H2 -1.03 -0.10 2.60; C3 0.86 -1.14 2.21; H4 0.46 -2.11 2.52; C5 2.31 -0.95 2.22; H6 2.84 -1.84 2.57; C7 2.75 0.31 2.95; H8 3.84 0.46 2.87; H9 2.50 0.21 4.03; C10 2.00 1.52 2.42; H11 2.27 2.49 2.86; H12 2.76 1.66 1.29; C13 0.57 1.34 2.19; H14 -0.09 2.17 2.46; Rh(s) 0.07 -0.77 0.18; Rh(s) 2.72 -0.80 0.12; Rh(s) 1.37 1.59 0.19; Rh(s) 4.08 1.55 -0.05; H(l) 4.12 3.13 0.92; H(l) -1.31 3.15 0.92; H(l) 4.18 -1.58 0.94"}}, "notes": ["On the clean face, the saddle's mode hardly changes the reacting C–H distance, so it's mainly another motion, such as a turn, a slide or an approach to the slab."], "doubts": ["The barrier to getting through the layer from the gas has no estimate here, and may be what limits this step."], "run_times": ["a search for a fragment's layers with the learned potential PET-MAD (88 atoms): 686 s on 16 vCPUs (AMD EPYC).", "anneals by molecular dynamics, and relaxations with a learned potential, and not DFT (76 atoms): 61 s on one shared H100.", "relaxations with a learned potential, and not DFT (76 atoms): 1 s on one shared H100.", "rev-vdW-DF2 relaxation of a slab in our DFT code, 5 runs (76 atoms): 27 to 61 s each on 16 vCPUs (AMD EPYC).", "rev-vdW-DF2 single point on a slab in our DFT code, with a search for lower electronic states, 4 runs (76 to 90 atoms): 24 to 1,042 s each on 16 vCPUs (AMD EPYC, Intel Xeon).", "a search for a fragment's poses with the learned potential PET-MAD (78 atoms): 771 s on 16 vCPUs (AMD EPYC).", "a search for a step's saddles with the learned potential PET-MAD, 2 runs (78 to 90 atoms): 561 to 1,516 s each on 16 vCPUs (AMD EPYC).", "a search for a fragment's poses among spectators with the learned potential PET-MAD (90 atoms): 426 s on 16 vCPUs (Intel Xeon).", "rev-vdW-DF2 search for a saddle and its ends in our DFT code, with the learned potential PET-MAD choosing the steps (90 atoms): 1,219 s on 16 vCPUs (Intel Xeon).", "r²SCAN+rVV10 single point on a slab in our DFT code, with a search for lower electronic states, 2 runs (76 to 90 atoms): 164 to 188 s each on 16 vCPUs (AMD EPYC).", "optB88-vdW single point on a slab in our DFT code, with a search for lower electronic states, 2 runs (76 to 90 atoms): 75 to 105 s each on 16 vCPUs (Intel Xeon).", "RPBE single point on a slab in our DFT code, with a search for lower electronic states, 2 runs (76 to 90 atoms): 100 to 120 s each on 16 vCPUs (AMD EPYC, Intel Xeon).", "rev-vdW-DF2 force constants of an adsorbate by finite differences in our DFT code, 3 runs (90 atoms): 455 to 1,031 s each on 16 vCPUs (AMD EPYC, Intel Xeon)."]}